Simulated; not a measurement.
{"formula": "CsRbGa2As2O7", "space_group": "Imm2", "property": "Bader charges", "method": {"name": "r²SCAN, with Bader's analysis of the density", "program": "our DFT code", "known_error": "In our tests on over 100 crystals, our DFT code's and VASP's mean charges of an element differed by 0.01 e in the median, and by about 0.3 e at most, in perchlorates, where our DFT code's match a calculation with all the electrons."}, "notes": ["Sites are numbered by element in the order of the structure's list, and are given only where an element's atoms differ by 0.05 e or more.", "A Bader charge is not an oxidation state: in a salt it's usually smaller, and in an alloy it also counts how the atoms share the space.", "Our own script averages the atoms' charges, and gives any maximum of the density on a bond between two like atoms of a non-metal or metalloid to those atoms.", "The remaining notes are on the crystal's structure and ground state.", "The gap in r²SCAN is typically 20 to 30% too narrow, by our tests."], "structure": {"cell": {"a": 5.58, "b": 9.979, "c": 8.884}, "sites": [["Cs", "2a", 0, 0, 0], ["Rb", "2b", 0, 0.5, 0.1546], ["Ga", "4d", 0, 0.3362, 0.7454], ["As", "4d", 0, 0.2103, 0.4167], ["O", "2b", 0, 0.5, 0.8325], ["O", "4d", 0, 0.3498, 0.5384], ["O", "8e", 0.2374, 0.267, 0.2993]], "relaxed_in": "r²SCAN", "starting_structure": "a calculated one from the Open Quantum Materials Database"}, "values": {"mean_charges_e": {"Cs": 0.89, "Rb": 0.89, "Ga": 1.94, "As": 1.72, "O": -1.3}, "charges_of_unlike_sites_e": {"O1": -1.35, "O2": -1.28, "O3": -1.3}, "mean_basin_volumes_Å3": {"Cs": 36.4, "Rb": 28.8, "Ga": 9.1, "As": 20.9, "O": 16.9}}, "ground_state": {"method": "r²SCAN", "program": "our DFT code", "energy_above_hull_meV_per_atom": 1, "magnetic_order": "none"}, "run_times": {"this_property": ["Our DFT code, r²SCAN single point with Bader charges (13 atoms, 192 k-points): 46 s on 4 vCPUs (Intel Xeon)."]}}